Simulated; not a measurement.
{"material": "amorphous C₅₁Si₄₉ at 2.547 g/cm³", "family": "covalent amorphous films", "design": {"base": "Si", "second": "C", "second_percent": 51, "third": null, "third_percent": 0, "fourth": null, "fourth_percent": 0, "packing": 98}, "nominal_atomic_percent": {"C": 51.0, "Si": 49.0}, "method": "One cell of this glass, which learned potentials quenched from the melt and DFT then relaxed. One cell's values scatter about the glass's. Springs hindered gas molecules from forming while it was hot, and where there is Si they also hinder any O from bonding to C or H. The density is an input. So fast a quench leaves far more dangling bonds than a real film has, and the composition may really crystallise or unmix. VASP then calculated the cells in r²SCAN+rVV10 at one k-point, without spin. A cell counts as relaxed if no force is over 0.15 eV/Å. A learned potential proposes how the ions follow a strain or a field, and directions in which it slides are pinned. That can leave one cell's modulus a fifth too high. The moduli are Voigt's averages, an upper bound. Neighbours are counted within 0.4 Å of the sum of their covalent radii but not across four-membered rings, and their means are over the atoms other than hydrogen. The mean bond length averages each kind of bond's median, and leaves out bonds to hydrogen. The formation energy is from the elements' crystals and molecules, whose runs had their own cutoff and k-meshes, with no correction. The electrons' responses are plain r²SCAN's. The spectrum is of independent electrons on a finer mesh, with the empty bands raised by HSE06's shift. The index is at 633 nm, from ε∞ in a finite field, with that spectrum's dispersion. A defect's absorption can pull a cell's index below √ε∞.", "check_against_measurements": {"summary": "Against measurements on deposited films, at their measured densities, this method's mean error, and its root-mean-square error in a change, were: Young's modulus 15% high and 31% (9 cases, and 4 with no value); index 31% high and 76% (10 cases, and 7 with no value); dielectric constant κ 4% low and 23% (13 cases, and 1 with no value). Over amorphous materials of all sorts, they were 1% high and 2% for 50 bond lengths, and 1% high and 13% for 53 coordination numbers. The index did no better than predicting no change. No formation energy or thermal conductivity was compared.", "properties": {"Young's modulus": {"bar": "missed, with an error in a change of 31%, against a bar of 22% and 143% for predicting no change", "least_change_taken_as_resolved": "37%"}, "dielectric constant κ": {"bar": "missed, with an error in a change of 23%, against a bar of 15% and 40% for predicting no change", "least_change_taken_as_resolved": "27%"}, "mean bond length": {"bar": "missed, with an error in a change of 2.7% among films, against a bar of 2% and 22% for predicting no change", "least_change_taken_as_resolved": "4%"}, "mean coordination number": {"bar": "missed, with an error in a change of 13% (15% among films), against a bar of 10% and 69% for predicting no change", "least_change_taken_as_resolved": "17%"}}, "failed": {"refractive index": "an error in a change of 76%, against a bar of 3.5% and 18% for predicting no change"}}, "atoms_in_the_cell": {"C": 51, "Si": 49}, "density_g_per_cm3": 2.547, "youngs_modulus_gpa": 239.964, "mean_coordination": 3.86, "mean_bond_length_angstrom": 1.925, "formation_energy_ev_per_atom": 0.252, "pressure_gpa": -10.195, "bulk_modulus_gpa": 115.815, "shear_modulus_gpa": 103.91, "hse06_gap_between_levels_at_gamma_ev": 0.459, "failures": ["It gave no response to a field. Its gap in r²SCAN is under 0.25 eV, which is too narrow for a finite field."], "structure_from_the_learned_potential": {"cubic_cell_side_angstrom": 10.904, "positions_angstrom": {"C": [[10.037, 0.3, 3.461], [8.415, 10.792, 10.301], [3.109, 2.407, 0.675], [0.41, 3.101, 2.524], [6.459, 6.765, 6.005], [8.01, 3.902, 6.341], [0.518, 6.203, 2.075], [4.107, 0.873, 7.235], [4.57, 3.408, 8.934], [2.911, 3.699, 3.567], [7.668, 7.797, 0.043], [9.51, 4.818, 0.36], [10.071, 10.378, 6.395], [10.002, 6.914, 6.32], [7.25, 10.297, 2.228], [8.048, 5.924, 8.637], [10.101, 1.426, 8.392], [6.649, 4.577, 0.239], [0.112, 9.622, 9.407], [10.263, 5.99, 5.336], [7.623, 8.886, 7.972], [7.586, 1.56, 4.362], [5.826, 1.334, 0.184], [3.456, 9.527, 4.54], [1.909, 8.702, 7.257], [1.866, 4.647, 10.902], [4.856, 8.967, 3.996], [8.775, 4.44, 3.395], [0.383, 8.547, 4.296], [10.371, 4.392, 8.383], [2.261, 6.567, 4.631], [1.544, 10.433, 1.889], [6.949, 7.469, 2.967], [10.865, 6.813, 9.651], [7.775, 2.902, 9.384], [1.791, 0.963, 4.723], [1.799, 2.147, 8.96], [5.367, 3.222, 5.722], [4.324, 0.936, 3.069], [4.108, 6.108, 2.06], [8.525, 2.082, 1.456], [1.941, 7.894, 0.145], [7.216, 0.815, 7.342], [4.608, 9.398, 1.184], [0.56, 0.508, 0.934], [5.7, 3.184, 2.55], [3.055, 10.749, 10.181], [10.887, 2.805, 5.628], [2.153, 10.03, 7.245], [9.929, 8.9, 1.429], [8.013, 9.352, 5.047]], "Si": [[0.08, 4.993, 10.107], [10.202, 10.232, 0.009], [4.908, 10.68, 10.475], [9.904, 8.713, 5.522], [0.209, 2.776, 7.844], [7.481, 0.644, 0.838], [8.412, 1.246, 8.883], [7.145, 2.211, 5.952], [8.189, 10.838, 3.802], [5.646, 0.045, 8.019], [4.595, 2.718, 3.96], [8.126, 10.167, 6.711], [7.24, 5.62, 3.382], [7.25, 7.167, 7.527], [1.164, 8.157, 9.216], [2.679, 0.496, 8.477], [2.15, 8.258, 5.22], [0.557, 6.726, 3.914], [6.545, 4.952, 5.58], [3.042, 0.018, 5.843], [6.537, 8.169, 4.7], [9.886, 6.244, 8.151], [3.192, 5.522, 3.622], [2.754, 9.475, 0.678], [7.892, 9.074, 9.736], [2.331, 6.212, 0.958], [10.722, 10.703, 8.056], [6.029, 3.145, 9.985], [10.207, 4.682, 2.109], [2.682, 0.041, 3.351], [8.3, 3.472, 0.216], [7.966, 8.537, 1.715], [8.444, 4.151, 8.158], [4.7, 1.932, 1.519], [7.833, 6.023, 10.514], [0.058, 9.666, 2.831], [10.317, 1.57, 2.066], [5.03, 7.827, 2.388], [0.079, 7.509, 0.671], [2.985, 3.352, 9.894], [1.898, 1.227, 10.739], [10.771, 0.828, 5.138], [7.626, 2.771, 2.997], [5.711, 4.874, 1.826], [5.389, 10.308, 2.713], [1.352, 2.808, 4.28], [9.539, 4.172, 5.224], [2.034, 3.499, 1.679], [4.591, 2.682, 7.299]]}}, "structure_relaxed_by_dft": {"cubic_cell_side_angstrom": 10.904, "positions_angstrom": {"C": [[10.035, 0.296, 3.442], [8.443, 10.82, 10.306], [3.116, 2.388, 0.689], [0.4, 3.099, 2.528], [6.382, 6.784, 6.028], [7.981, 3.923, 6.34], [0.529, 6.197, 2.086], [4.193, 0.707, 7.252], [4.546, 3.317, 8.931], [2.903, 3.7, 3.554], [7.627, 7.824, 0.037], [9.49, 4.845, 0.365], [10.051, 10.398, 6.381], [9.999, 6.955, 6.333], [7.248, 10.308, 2.226], [8.018, 5.98, 8.628], [10.262, 1.351, 8.281], [6.63, 4.543, 0.197], [0.059, 9.559, 9.394], [10.261, 6.012, 5.34], [7.293, 9.04, 7.976], [7.612, 1.571, 4.379], [5.831, 1.317, 0.181], [3.434, 9.541, 4.549], [1.875, 8.71, 7.276], [1.849, 4.623, 10.904], [4.837, 8.975, 4.01], [8.764, 4.447, 3.409], [0.397, 8.564, 4.302], [10.364, 4.395, 8.352], [2.267, 6.574, 4.629], [1.551, 10.435, 1.876], [6.947, 7.49, 2.993], [10.856, 6.794, 9.665], [7.835, 2.892, 9.38], [1.776, 0.99, 4.721], [1.794, 2.114, 8.921], [5.327, 3.211, 5.726], [4.32, 0.941, 3.088], [4.126, 6.095, 2.067], [8.53, 2.1, 1.465], [1.94, 7.872, 0.159], [7.297, 0.843, 7.368], [4.611, 9.403, 1.191], [0.553, 0.489, 0.922], [5.71, 3.178, 2.554], [3.063, 10.709, 10.172], [10.871, 2.822, 5.633], [1.967, 10.098, 7.227], [9.921, 8.885, 1.436], [8.005, 9.354, 5.046]], "Si": [[0.072, 4.981, 10.099], [10.192, 10.197, 0.008], [4.931, 10.632, 10.49], [9.88, 8.711, 5.496], [0.244, 2.834, 7.676], [7.489, 0.669, 0.85], [8.486, 1.24, 8.89], [7.161, 2.226, 5.972], [8.192, 10.844, 3.796], [5.845, 10.688, 8.071], [4.592, 2.708, 3.958], [8.145, 10.207, 6.68], [7.223, 5.631, 3.353], [7.091, 7.208, 7.57], [1.181, 8.127, 9.248], [2.728, 0.467, 8.479], [2.138, 8.269, 5.233], [0.555, 6.735, 3.929], [6.512, 4.964, 5.566], [3.015, 0.013, 5.852], [6.502, 8.19, 4.715], [9.866, 6.268, 8.14], [3.193, 5.519, 3.618], [2.753, 9.453, 0.686], [7.818, 9.127, 9.751], [2.311, 6.192, 0.98], [0.028, 10.583, 7.957], [6.039, 3.058, 9.982], [10.199, 4.684, 2.128], [2.675, 0.047, 3.356], [8.28, 3.486, 0.224], [7.954, 8.556, 1.733], [8.419, 4.186, 8.148], [4.72, 1.926, 1.528], [7.825, 6.02, 10.515], [0.07, 9.665, 2.831], [10.309, 1.571, 2.058], [5.029, 7.825, 2.397], [0.065, 7.492, 0.694], [2.975, 3.342, 9.916], [1.949, 1.181, 10.783], [10.764, 0.835, 5.105], [7.628, 2.791, 3.007], [5.73, 4.862, 1.803], [5.382, 10.315, 2.714], [1.337, 2.821, 4.265], [9.518, 4.212, 5.232], [2.033, 3.477, 1.68], [4.605, 2.57, 7.288]]}}, "run_times": ["melt and quenches on learned NEPs in LAMMPS, and an anneal on PET-MAD-S 1.6, 6 runs (100 atoms): 5,727 to 6,623 s each on 4 vCPUs (AMD EPYC).", "r²SCAN+rVV10 relaxation in VASP, 5 runs (100 atoms): 322 to 830 s each on 16 vCPUs (AMD EPYC, Intel Xeon).", "a step, with no result, 4 runs: 62 to 97 s each on 16 vCPUs (AMD EPYC).", "r²SCAN+rVV10 elastic constants in VASP, 5 runs (100 atoms): 620 to 1,004 s each on 16 vCPUs (AMD EPYC).", "HSE06 levels in VASP, 4 runs (100 atoms): 109 to 595 s each on 16 vCPUs (AMD EPYC, Intel Xeon).", "r²SCAN optical spectrum in VASP, 4 runs (100 atoms): 508 to 1,098 s each on 16 vCPUs (AMD EPYC)."]}